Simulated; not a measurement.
{"formula": "Fe6Ga2C", "space_group": "P4/mmm", "property": "magnetocrystalline anisotropy and orbital moments", "method": {"name": "r²SCAN with spin–orbit coupling, in the projected form, by second variation, summed by tetrahedra, without the spins' canting", "program": "dft", "known_error": "On 20 ferromagnetic metals in our tests, given their measured structures and orders, it had the measured easy direction for 16 and the anisotropy constant within a factor of two for 10, but another order can reverse its sign. r²SCAN has no unique form for spins that can tilt. On 60 random magnets with small cells, in the DFT code but with smearing, older PAW data and coarser k-meshes, the spin–orbit part in its multicollinear form, which we trust less, differed from the projected form's by a median of 21%, and had the other sign for 6."}, "notes": ["In the calculated order, spins are parallel out to 2.49 Å, and opposed in all of the Fe2–Fe3 pairs at 2.74 Å and in none of the Fe3–Fe3 pairs at 3.13 Å. An element's sites are numbered as they come in the structure. The real crystal's pattern can be another.", "The anisotropy field is 2K/M, the magnetic hardness is √(K/μ₀M²), and the bound on the energy product is for a coercivity as large as that field.", "The anisotropy is for 0 K, and includes the dipolar energy. We haven't tested the orbital moments against measurements.", "The remaining notes are on the crystal's structure and ground state.", "r²SCAN puts the magnetic metals Cr, Fe and Co too low in energy beside many of their compounds, so one that has been made can seem unstable, most of all where that element is among its competing phases.", "r²SCAN can give a metal moments that are too large, or that the real one lacks, and can choose the wrong order."], "caution": "The crystal's structure or ground state is in some doubt; see the notes after the results.", "structure": {"cell": {"a": 3.861, "c": 7.021}, "sites": [["Fe", "2e", 0, 0.5, 0.5], ["Fe", "2f", 0, 0.5, 0], ["Fe", "2g", 0, 0, 0.2769], ["Ga", "2h", 0.5, 0.5, 0.2541], ["C", "1a", 0, 0, 0]], "relaxed_in": "r²SCAN", "starting_structure": "a calculated one from the Materials Project"}, "values": {"anisotropy_constant_MJ_per_m3": 0.25, "anisotropy_energy_meV_per_magnetic_atom": 0.027, "easy_axis": "c", "direction_is_clear_of_the_k_point_error": true, "anisotropy_field_T": 1.0, "magnetic_hardness_parameter": 0.9, "bound_on_the_energy_product_kJ_per_m3": 77, "spin_magnetisation_T": 0.62, "orbital_moments_μB": {"spins along c": {"Fe1": 0.056, "Fe2": 0.046, "Fe3": 0.061, "C": 0.005}, "spins along a": {"Fe1": 0.048, "Fe2": 0.059, "Fe3": 0.048, "C": -0.002}}}, "ground_state": {"method": "r²SCAN", "program": "dft", "energy_above_hull_meV_per_atom": 105, "magnetic_order": "ferrimagnetic"}, "notes_on_the_results": {"notes": ["Spin–orbit coupling is added to the collinear state by second variation. In r²SCAN the spin moments within atomic spheres are Fe1 2.76, Fe2 −2.22, Fe3 2.43, Ga −0.04, C −0.04 μB.", "The easy axis is c. Spins at right angles to it, along a, cost 0.0271 meV per magnetic atom more, so K = 0.249 MJ/m³, to within about 0.049 from the k-points and how they are summed.", "In meV per magnetic atom, the energy along a less that along c is made of +0.120 from spin–orbit coupling in second variation with smearing, −0.011 from removing the smearing and −0.082 from the dipolar fields between the atoms (without a sample's shape). Half the change in each element's spin–orbit energy is Fe +0.110, Ga +0.009, C +0.000. That splits what two elements cause together equally between them, and would add up to the first part if second order were exact.", "Orbital moments are means over a site's atoms, projected on orthogonalised (Löwdin) atomic orbitals, in second variation, and positive where parallel to the atom's spin.", "The dipolar part is summed over the spin density of the run without spin–orbit coupling. It leaves out each atom's field on itself, taking an atom to be all the points that lie nearest to it. With touching spheres as the atoms, it would be −0.081 meV per magnetic atom, in place of −0.082.", "In its projected form, r²SCAN sees the spin density only along the direction that is being tested, so a tilt of the spins away from that direction has no exchange field. Symmetry lets the spins cant when they lie along some of these directions. The projected form leaves out the energy of that canting, which can exceed the whole anisotropy, and reverse its sign.", "The finest k-mesh has 3,456 points. The directions' energies are summed on it by tetrahedra, which have no smearing but converge more slowly with the k-mesh. The density, the spin and orbital moments and the elements' shares have a Gaussian smearing of 0.1 eV. The PAW data and the cutoff, of 561 eV, are the defaults of the DFT code.", "The remaining notes are on the crystal's structure and ground state.", "Against the structure on which the magnetic orders were first compared, the lowest one's relaxation strains the crystal by up to 3.4%."]}, "run_times": {"this_property": ["r²SCAN single point (9 atoms, 432 k-points, spin-polarised): 17 s on 4 vCPUs (Intel Xeon).", "NumPy and SciPy, dipolar sum over the spin density: 4 s on 4 vCPUs (Intel Xeon).", "r²SCAN single point with force-theorem magnetic anisotropy, continued from the converged state (9 atoms, 432 k-points, 3,456-point k-mesh for the non-self-consistent bands, spin-polarised): 2.2 min on 4 vCPUs (Intel Xeon).", "Together these used 10 vCPU-minutes."]}}